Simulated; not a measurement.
{"formula": "YbB6", "space_group": "Pm-3m", "property": "the elastic constants, and the bulk, shear and Young's moduli, in a hybrid", "method": {"name": "small strains in a hybrid, starting from the crystal as relaxed in B3LYP", "program": "dft", "run_in": "B3LYP", "as_run": ["The DFT code strained the relaxed crystal in B3LYP. Its stresses are corrected for a coarse k-mesh by runs of r²SCAN. r²SCAN has next to no gap there, so that correction is rough. With unscreened exchange a metal's shear constants may be further off."], "in_general": "The crystal is strained slightly along each independent direction, in the hybrid that relaxed it and its own magnetic order. Each cell's atoms are relaxed on a coarse k-mesh, and r²SCAN's change of stress on a fine one corrects for that, except in a magnetic or correlated insulator, or where a strain nearly closes r²SCAN's gap. The moduli are Hill's means at 0 K. The DFT code relaxes the crystal and each strained cell's atoms, and gives the stresses. Our own scripts combine them and fit the constants."}, "caution": "Some of these results are doubtful; see the notes after them.", "values": {"bulk_modulus_in_GPa": 150, "shear_modulus_in_GPa": 95, "Young's_modulus_in_GPa": 235}, "structure": {"cell": {"a": 4.148}, "sites": [["Yb", "1a", 0, 0, 0], ["B", "6f", 0.2025, 0.5, 0.5]], "relaxed_in": "B3LYP", "starting_structure": "a calculated one from the Materials Project"}, "notes_on_the_results": {"notes": ["The DFT code strained the relaxed crystal in B3LYP. Its stresses are corrected for a coarse k-mesh by runs of r²SCAN. r²SCAN has next to no gap there, so that correction is rough. With unscreened exchange a metal's shear constants may be further off.", "Elastic constants in GPa (atoms relaxed under strains of about 2%): C₁₁ = 441, C₁₂ = 4.7, C₄₄ = 50.1.", "A polycrystal, by Hill's mean: bulk modulus 150 GPa, shear modulus 94.8 GPa, Young's modulus 235 GPa, Poisson's ratio 0.24. The crystal is so anisotropic that the mean is only a rough guide, since Reuss's and Voigt's bounds put the shear modulus between 72.4 and 117 GPa.", "With 500 k-points on the coarse mesh in place of 256, the bulk and shear moduli are 151 and 94.9 GPa, and single strains' stiffnesses move by up to 1%.", "Held at the hybrid's lattice and not its own, and with its atoms relaxed, r²SCAN gives a bulk modulus of 146 GPa and a shear modulus of 86.3 GPa."], "on_the_method": {"caveats": ["With 500 k-points on the coarse mesh in place of 256, the bulk and shear moduli are 151 and 94.9 GPa, and single strains' stiffnesses move by up to 1%."]}}, "run_times": {"this_calculation": ["r²SCAN relaxation in a fixed cell for the elastic constants, 3 runs (7 atoms, 16×16×16 k-mesh): from 7 s (3 steps) to 64 s (5 steps) on 16 vCPUs (AMD EPYC), summing to 1.9 min.", "B3LYP relaxation in a fixed cell for the elastic constants, 2 runs (7 atoms, 256 k-points): 58 s (3 steps) and 2.5 min (5 steps) on 16 vCPUs.", "r²SCAN single point for the elastic constants, 4 runs (7 atoms): from 5 s (256 k-points) to 7 s (500 k-points) on 4 vCPUs (Intel Xeon), summing to 25 s.", "r²SCAN single point for the elastic constants, 2 runs (7 atoms, 16×16×16 k-mesh): 13 to 17 s each on 16 vCPUs (Intel Xeon).", "B3LYP single point for the elastic constants, 2 runs (7 atoms, 500 k-points): 39 to 98 s each on 16 vCPUs.", "Together these used 2.2 vCPU-hours."]}}